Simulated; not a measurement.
{"formula": "BaScNpO6", "space_group": "P-31c", "property": "refractive index and optical absorption", "method": {"name": "r²SCAN by independent particles, moved to HSE06's gap, without excitons, local fields, phonons or spin–orbit coupling", "program": "dft", "known_error": "In our tests on 54 crystals with direct gaps over 1.2 eV, it missed the refractive index measured below the gap by 3% on average, while Abbe numbers were about a quarter too high, and absorption near the edge was often only half the measured."}, "notes": ["The onsets share the error of HSE06's gap. In our three tests on gaps that end in an empty f level, HSE06 without spin–orbit coupling lay 0 to 1.1 eV above the measured optical gap.", "The remaining notes are on the crystal's structure and ground state.", "Where empty 5f levels set the gap, that in r²SCAN can be far narrower than a hybrid functional's, and we haven't tested it against measurement.", "With spin–orbit coupling a gap in r²SCAN is usually too narrow, so it needn't be nearer the real one than the gap without."], "caution": "Some of these results are doubtful; see the notes after them.", "structure": {"cell": {"a": 5.575, "c": 11.174}, "sites": [["Ba", "2b", 0, 0, 0], ["Sc", "2c", "1/3", "2/3", 0.25], ["Np", "2d", "2/3", "1/3", 0.25], ["O", "12i", 0.0126, 0.3872, 0.6516]], "relaxed_in": "r²SCAN", "starting_structure": "a calculated one from the Alexandria database"}, "values": {"refractive_index_at_long_wavelengths": 2.0, "electronic_permittivity": 3.99, "refractive_index_at_589_nm": 2.06, "refractive_index_at_589_nm_by_polarisation": {"across c": 2.11, "along c": 1.97}, "birefringence_at_long_wavelengths": 0.125, "birefringence_at_589_nm": 0.142, "abbe_number": 19, "onset_of_direct_absorption_at_1_per_μm_eV": 3.22, "onset_above_band_gap_eV": 0.1, "onset_of_direct_absorption_at_10_per_μm_eV": 4.11, "direct_absorption_at_589_nm_per_μm": 0, "efficiency_of_an_ideal_solar_cell_0.5_μm_thick_by_direct_absorption_percent": 2.3}, "ground_state": {"method": "r²SCAN", "program": "dft", "energy_above_hull_meV_per_atom": 76, "magnetic_order": "none"}, "notes_on_the_results": {"notes": ["Every transition is moved up by 1.64 eV, which makes the least direct gap 3.12 eV, as in HSE06. That is also its band gap.", "The transition across r²SCAN's least direct gap, at Γ, is forbidden or nearly so: its Kane energy 2|p|²/m is under 0.01 eV. The first transition at that point whose mean Kane energy is 1 eV or more lies 1.69 eV higher.", "The polarisations' onsets lie close together: their spread, from where one reaches 1 per μm to where all do, is 0.01 eV.", "Up to 10 eV, the mean ε₂, smoothed by 0.1 eV, has 5 peaks, of which the lowest in energy and the most prominent are 0.36 at 3.4 eV, 4.3 at 4.8 eV, 5.5 at 7.4 eV and 5.4 at 8.8 eV.", "Sunlight (AM1.5G) offers 1.3 mA/cm² above the band gap of 3.12 eV, of which a film 500 nm thick on a mirror, with no reflection at its front, absorbs 0.9. With only the radiative loss of a perfect absorber with that gap, a film's efficiency would be 2.3%. That is as uncertain as the absorption near the edge.", "The shift exceeds the gap that it corrects, so the strength of the absorption near the edge is uncertain. With an empty 5f shell, the real absorption can begin far under HSE06's gap. UO₃'s begins about 1 eV under it (Wei et al., Chem. Sci. 16, 6744, 2025), and uranyl salts absorb from 2.5 eV (Skrodzki et al., Sci. Rep. 8, 11629, 2018), though our HSE06 gives UO₂F₂ a gap of 5.0 eV. If p, d or f levels of Np form a band edge, spin–orbit coupling mixes them, which can brighten a weak or forbidden transition, though not one that parity forbids. r²SCAN misplaces the f levels of Np, so the transitions from or to them are unreliable.", "Spin–orbit coupling, which is left out, narrows the least direct gap by 0.31 eV, and may move the onsets by as much. A solar cell's efficiency could be far from this one."]}, "run_times": {"this_property": ["HSE06 single point with band energies (18 atoms, 75 k-points, bands at 4 k-points): 81 s on 16 vCPUs (AMD EPYC).", "r²SCAN single point with independent-particle optics, 2 runs (18 atoms, 75 k-points): 29 s (1 k-point for the optics, 69 empty bands) and 10 min (106 empty bands, k·p interpolation between the k-points) on 4 vCPUs (Intel Xeon).", "Together these used 65 vCPU-minutes."]}}